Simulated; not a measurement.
{"formula": "CrSi2", "space_group": "I4/mmm", "property": "phonon-limited electrical resistivity", "method": {"name": "An attempt at harmonic phonons and their coupling to the electrons by linear response in r²SCAN, without spin–orbit coupling, and then at the Boltzmann equation, whose result our own script scales to the converged plasma energy", "program": "dft"}, "notes": ["The DFT code relaxed the crystal again in r²SCAN, where its volume is the same. Linear response gave its harmonic phonons and their coupling to the electrons, on a mesh that stands for a supercell 11 Å wide. The electrons' smearing of 0.4 eV, with which the phonons were calculated, can hide a weak charge-density wave. For the sums over the Fermi surface, the phonons and their coupling were interpolated onto a much denser mesh."], "caution": "Some of these results are doubtful; see the notes after them.", "structure": {"cell": {"a": 3.053, "c": 7.472}, "sites": [["Cr", "2a", 0, 0, 0], ["Si", "4e", 0, 0, 0.3373]], "relaxed_in": "r²SCAN", "starting_structure": "a calculated one from the Open Quantum Materials Database"}, "values": {"resistivity_300K_microohm_cm": null}, "ground_state": {"method": "r²SCAN", "program": "dft", "energy_above_hull_meV_per_atom": 0, "magnetic_order": "none"}, "notes_on_the_results": {"notes": ["No value is given. It is a semimetal or a poor metal, with a plasma energy of 1.1 eV in r²SCAN, whose few carriers depend too much on the functional and the mesh.", "The run's numbers follow all the same. They may be far off.", "By the Boltzmann equation, phonons give a perfect crystal 47.1 μΩ cm at 300 K, as the inverse of its mean conductivity. It is 58.0 in the plane of a and b, and 34.3 along c.", "Carriers, in r²SCAN: a plasma energy of 1.08 eV, 0.06 states per eV per atom at the Fermi level, and a root mean square speed of 0.29 × 10⁶ m/s. The plasma energy is a root mean square over directions. It is 0.941 in the plane of a and b, and 1.32 along c.", "Scattering: λ = 0.06, and λ_tr = 0.06 with each collision counted by how much it turns the current. Half of λ_tr comes from phonons under 44.7 meV. The lifetime, by Drude's formula, is 88.8 fs.", "In μΩ cm, the resistivity is 1207 λ_tr over the square of the plasma energy in eV, times 0.80 for how fully 300 K excites the phonons, and times 0.88 for the rest: the current favours the states that scatter least, and the bands change within kT of the Fermi level. With only the temperature and the phonons' excitation changed, as in Ziman's formula, it rises by 0.471% per K at 300 K, and falls to 3.04 μΩ cm at 77 K, where that formula errs high. Half of the resistivity at 77 K comes from phonons under 13.7 meV.", "The mean free path, weighted by the current, is 32.0 nm. A square wire 8 nm wide along c, the best of three directions at right angles, would have 107 μΩ cm, if its walls scatter every electron diffusely. Wires in other directions may differ: in our two tests on cubic metals, they gave up to 7% more in NiAl, and about twice as much in ReO₃.", "By Drude's formula, the resistivity is scaled from the plasma energy on the Fermi surface's mesh to the converged one. The mean free path isn't scaled, and its change with the mesh isn't given. With an eighth of the points on the mesh for the Fermi surface, the resistivity comes out 7% lower, and changes by up to 11% along single directions, and the wire's differs by 4%. That is usually mostly the coarser mesh's own error, and no error bar. The full mesh's density of states is within 3% of the converged one. The phonons' own mesh wasn't refined. At q = (0.5, 0, 0.5) in the reciprocal axes of the cell that is given, where a distortion would double the primitive cell, the phonons are merely interpolated, so an instability there could be missed. Correcting the interpolated phonons on a finer mesh of k-points moves λ by an estimated 18%, so it is rougher than usual."], "on_the_method": {"known_error": "In our tests it gave 0.35 to 1.6 times the measured resistivities of 37 compounds, and typically 0.85 times. Those runs had passed the checks that this one failed."}}, "run_times": {"this_property": ["r²SCAN single point (3 atoms, 243 k-points): 5 s on 4 vCPUs (Intel Xeon).", "r²SCAN relaxation (3 atoms, 1,125 k-points, 4 steps): 8 s on 4 vCPUs (Intel Xeon).", "r²SCAN relaxation (3 atoms, 6,561 k-points, 2 steps): 7 s on 16 vCPUs (Intel Xeon).", "r²SCAN DFPT electron–phonon coupling with its ground state, Boltzmann resistivity and Eliashberg equations (3 atoms, 864 k-points, 32-point q-mesh, 16,384-point fine k- and q-mesh): 35 min on 16 vCPUs (Intel Xeon).", "Together these used 9.3 vCPU-hours."]}}